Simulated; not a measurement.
{"formula": "SmZn", "space_group": "Pm-3m", "property": "Bader charges", "method": {"name": "r²SCAN, with Bader's analysis of the density", "program": "our DFT code", "known_error": "In our tests on ten compounds of lanthanides with 4f in the core, our DFT code's charge on the lanthanide was 0.03 to 0.08 e higher than VASP's, and no other element's differed by more."}, "notes": ["A Bader charge is not an oxidation state: in a salt it's usually smaller, and in an alloy it also counts how the atoms share the space.", "Our own script averages the atoms' charges, and gives any maximum of the density on a bond between two like atoms of a non-metal or metalloid to those atoms.", "Electrons between the atoms, as in an electride, count as an atom's unless the density has a maximum there.", "The remaining notes are on the crystal's structure and ground state.", "Sm is calculated as trivalent, with its 4f electrons held in the core, so their moment and levels are left out. Its PAW file is pslibrary's, regenerated with an added f projector that was set by agreement with VASP."], "caution": "The crystal's structure or ground state is in some doubt; see the notes after the results.", "values": {"mean_charges_e": {"Sm": 1.19, "Zn": -1.19}, "mean_basin_volumes_Å3": {"Sm": 21.6, "Zn": 25.8}}, "structure": {"cell": {"a": 3.619}, "sites": [["Sm", "1a", 0, 0, 0], ["Zn", "1b", 0.5, 0.5, 0.5]], "relaxed_in": "r²SCAN", "starting_structure": "a measured one from the Crystallography Open Database"}, "ground_state": {"method": "r²SCAN", "program": "our DFT code", "energy_above_hull_meV_per_atom": 0, "magnetic_order_without_4f_moments": "ferromagnetic", "kind_of_order_is_decided_in_this_method": false}, "notes_on_the_results": {"notes": ["The remaining notes are on the crystal's structure and ground state.", "The magnetic order is undecided, since the lowest states are too close to rank with confidence. DFT often gives a metal weak moments, outside its 4f shells, that the real one lacks, so this one's may not be real."]}, "run_times": {"this_property": ["Our DFT code, r²SCAN single point with Bader charges (2 atoms, 4,394 k-points, spin-polarised): 22 s on 4 vCPUs (AMD EPYC)."]}}